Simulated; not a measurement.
{"material": "amorphous Bi₅₉Hf₂₂Nb₁₉ oxide", "family": "optical oxide films and glasses", "design": {"base": "Bi", "second": "Hf", "second_percent": 22, "third": "Nb", "third_percent": 19, "fourth": null, "fourth_percent": 0}, "nominal_atomic_percent": {"Bi": 21.07, "Hf": 7.86, "Nb": 6.79, "O": 64.29}, "method": "One cell of this glass, which learned potentials quenched from the melt and DFT then relaxed. One cell's values scatter about the glass's. Springs kept the hot anions from pairing. So fast a quench leaves more disorder than a real glass has, and the composition may really crystallise or unmix. VASP then calculated the cells in r²SCAN+rVV10 at one k-point, without spin. A cell counts as relaxed if no force is over 0.15 eV/Å. A learned potential proposes how the ions follow a strain or a field, and directions in which it slides are pinned. That can leave one cell's modulus a fifth too high. The moduli are Voigt's averages, an upper bound. Neighbours are counted within 1.32 times the cation's usual distance to its three nearest anions, and their means are over the cations. The mean bond length averages each kind of bond's median. The formation energy is from the elements' crystals and molecules, whose runs had their own cutoff and k-meshes, with no correction. The electrons' responses are plain r²SCAN's. The spectrum is of independent electrons on a finer mesh, with the empty bands raised by HSE06's shift. Tauc's line is fitted where α is 30,000 to 200,000 per cm, and no gap is given where it ends well below the cells' lowest transitions. The index is at 633 nm, from ε∞ in a finite field, with that spectrum's dispersion.", "check_against_measurements": {"summary": "Against measurements on dense films and bulk glasses of oxides and oxynitrides, this method's mean error, and its root-mean-square error in a change, were: density 1% low and 5% (45 cases); Young's modulus 18% low and 21% (29 cases); index 1% high and 3% (34 cases); dielectric constant κ 3% low and 37% (76 cases); Tauc gap 13% low and 23% (31 cases, and 1 with no value). Over amorphous materials of all sorts, they were 1% high and 2% for 50 bond lengths, and 1% high and 13% for 53 coordination numbers. No formation energy or thermal conductivity was compared.", "properties": {"density": {"bar": "met", "least_change_taken_as_resolved": "12%"}, "Young's modulus": {"bar": "missed, with an error in a change of 21% (23% among films), against a bar of 11% and 64% for predicting no change", "least_change_taken_as_resolved": "26%"}, "refractive index": {"bar": "missed, with an error in a change of 4.1% among films, against a bar of 3.5% and 19% for predicting no change", "least_change_taken_as_resolved": "7%"}, "dielectric constant κ": {"bar": "missed, with an error in a change of 37% (45% among films), against a bar of 15% and 90% for predicting no change", "least_change_taken_as_resolved": "57%"}, "Tauc gap": {"bar": "missed, with an error in a change of 23%, against a bar of 9% and 39% for predicting no change", "least_change_taken_as_resolved": "26%"}, "mean bond length": {"bar": "missed, with an error in a change of 2.7% among films, against a bar of 2% and 22% for predicting no change", "least_change_taken_as_resolved": "4%"}, "mean coordination number": {"bar": "missed, with an error in a change of 13% (15% among films), against a bar of 10% and 69% for predicting no change", "least_change_taken_as_resolved": "17%"}}}, "atoms_in_the_cell": {"Bi": 21, "Hf": 8, "Nb": 7, "O": 65}, "density_g_per_cm3": 7.959, "youngs_modulus_gpa": 56.861, "mean_coordination": 5.833, "mean_bond_length_angstrom": 2.197, "formation_energy_ev_per_atom": -2.284, "bulk_modulus_gpa": 51.42, "shear_modulus_gpa": 21.609, "failures": [], "structure_from_the_learned_potential": {"cubic_cell_side_angstrom": 11.73, "positions_angstrom": {"Bi": [[9.588, 2.57, 7.713], [10.728, 7.127, 9.373], [6.247, 9.157, 8.622], [5.388, 11.205, 0.312], [2.359, 5.081, 4.86], [7.933, 6.792, 0.489], [1.436, 7.435, 7.001], [1.878, 0.183, 1.325], [9.152, 8.123, 6.357], [0.715, 0.803, 9.675], [2.62, 8.985, 3.933], [10.753, 10.137, 11.261], [5.521, 6.633, 4.53], [7.367, 2.248, 10.312], [11.524, 6.516, 2.748], [6.169, 10.358, 5.402], [5.938, 3.288, 6.294], [3.991, 2.174, 3.178], [3.911, 5.723, 10.09], [11.348, 2.825, 3.307], [3.059, 10.913, 6.964]], "Hf": [[10.143, 4.135, 11.159], [9.476, 1.264, 0.939], [2.952, 9.591, 10.259], [5.033, 4.534, 1.05], [11.278, 10.9, 6.038], [7.873, 3.527, 2.504], [1.561, 3.568, 0.777], [0.932, 4.541, 8.798]], "Nb": [[1.121, 1.912, 6.231], [8.889, 11.091, 8.273], [3.941, 2.178, 9.697], [7.598, 5.674, 8.522], [9.049, 5.12, 4.986], [9.651, 9.516, 2.776], [3.455, 7.153, 1.274]], "O": [[0.903, 6.597, 4.641], [9.899, 0.57, 6.869], [11.047, 2.854, 0.925], [4.971, 2.465, 8.261], [9.885, 5.984, 0.311], [5.198, 1.189, 10.842], [8.497, 8.137, 2.219], [4.185, 8.573, 2.211], [3.328, 10.874, 0.035], [6.379, 8.308, 5.598], [4.965, 5.085, 5.964], [1.552, 2.048, 2.49], [10.333, 9.82, 7.475], [0.811, 0.216, 7.414], [7.377, 3.844, 7.739], [0.486, 4.187, 10.83], [7.951, 1.041, 8.472], [10.294, 11.369, 9.611], [3.531, 7.316, 4.962], [3.986, 10.238, 4.962], [2.625, 3.579, 9.378], [4.003, 0.448, 2.094], [11.216, 0.239, 0.359], [2.823, 5.22, 0.239], [10.584, 5.038, 9.118], [11.248, 9.076, 2.053], [7.92, 0.678, 11.58], [1.779, 7.249, 2.041], [5.907, 2.987, 2.263], [9.996, 9.945, 4.628], [5.94, 6.292, 8.794], [5.097, 6.42, 0.044], [7.036, 5.246, 1.581], [5.021, 9.879, 10.225], [11.019, 7.214, 7.272], [2.893, 1.731, 6.112], [10.124, 3.936, 5.791], [3.494, 3.282, 1.532], [2.965, 7.904, 11.21], [1.85, 5.239, 6.96], [7.879, 10.128, 9.596], [0.3, 2.82, 7.821], [2.923, 0.633, 9.185], [2.873, 9.197, 8.299], [9.556, 4.595, 3.118], [1.999, 1.722, 11.555], [5.292, 10.646, 7.31], [1.012, 10.401, 10.432], [8.133, 5.044, 10.195], [8.108, 5.986, 6.48], [9.798, 6.828, 4.564], [8.923, 1.829, 2.755], [4.271, 5.796, 2.486], [4.9, 3.844, 10.797], [9.672, 2.532, 9.978], [0.217, 0.832, 4.938], [1.182, 6.562, 9.087], [0.775, 4.574, 2.458], [7.402, 4.1, 4.516], [0.925, 3.418, 5.059], [9.192, 10.985, 1.79], [8.528, 3.188, 0.533], [8.601, 7.353, 8.609], [1.231, 9.759, 5.737], [7.808, 10.132, 6.96]]}}, "structure_relaxed_by_dft": {"cubic_cell_side_angstrom": 11.613, "positions_angstrom": {"Bi": [[9.487, 2.584, 7.705], [10.593, 7.097, 9.24], [6.16, 9.077, 8.466], [5.44, 11.063, 0.384], [2.365, 5.043, 4.767], [7.799, 6.75, 0.411], [1.434, 7.394, 6.894], [1.909, 0.156, 1.347], [9.012, 8.063, 6.25], [0.601, 0.767, 9.596], [2.574, 8.835, 3.872], [10.643, 9.968, 11.221], [5.504, 6.458, 4.476], [7.181, 2.266, 10.199], [11.353, 6.461, 2.71], [6.133, 10.323, 5.239], [5.749, 3.056, 6.343], [3.969, 2.144, 3.219], [3.858, 5.682, 9.957], [11.208, 2.766, 3.278], [3.077, 10.837, 6.857]], "Hf": [[10.051, 4.14, 11.045], [9.39, 1.269, 0.798], [2.967, 9.59, 10.095], [5.005, 4.504, 1.051], [11.166, 10.787, 5.995], [7.807, 3.475, 2.47], [1.562, 3.559, 0.797], [0.92, 4.517, 8.698]], "Nb": [[1.124, 1.91, 6.18], [8.776, 10.988, 8.219], [3.799, 2.051, 9.714], [7.451, 5.627, 8.42], [8.932, 5.024, 4.948], [9.508, 9.442, 2.726], [3.442, 7.147, 1.21]], "O": [[0.929, 6.644, 4.584], [9.817, 0.598, 6.836], [10.976, 2.85, 0.921], [4.883, 2.347, 8.273], [9.812, 5.994, 0.308], [5.139, 1.221, 10.87], [8.347, 8.083, 2.193], [4.174, 8.547, 2.177], [3.347, 10.718, 0.103], [6.387, 8.269, 5.396], [4.78, 4.847, 5.86], [1.585, 2.025, 2.498], [10.238, 9.697, 7.434], [0.814, 0.21, 7.375], [7.214, 3.793, 7.698], [0.501, 4.214, 10.739], [7.803, 1.028, 8.397], [10.189, 11.262, 9.571], [3.531, 7.199, 4.964], [3.962, 10.143, 4.88], [2.566, 3.484, 9.28], [4.02, 0.405, 2.134], [11.176, 0.241, 0.351], [2.822, 5.219, 0.272], [10.441, 4.961, 9.011], [11.119, 8.975, 2.018], [7.745, 0.659, 11.459], [1.768, 7.235, 1.98], [5.858, 2.928, 2.231], [9.851, 9.905, 4.568], [5.795, 6.283, 8.656], [5.103, 6.379, 0.017], [6.982, 5.223, 1.603], [5.042, 9.869, 10.11], [10.885, 7.086, 7.14], [2.922, 1.802, 6.085], [9.984, 3.809, 5.758], [3.46, 3.318, 1.606], [3.009, 7.865, 11.023], [1.84, 5.178, 6.887], [7.849, 9.948, 9.517], [0.252, 2.782, 7.766], [2.933, 0.426, 9.185], [3.013, 9.075, 8.15], [9.52, 4.508, 3.083], [2.093, 1.738, 11.426], [5.287, 10.665, 7.179], [0.994, 10.237, 10.291], [8.016, 5.034, 10.118], [7.962, 5.914, 6.402], [9.677, 6.733, 4.473], [8.85, 1.756, 2.653], [4.288, 5.811, 2.495], [4.833, 3.803, 10.709], [9.629, 2.411, 10.004], [0.282, 0.792, 4.883], [1.149, 6.534, 9.028], [0.795, 4.54, 2.482], [7.313, 4.045, 4.448], [0.882, 3.408, 5.041], [9.11, 10.852, 1.623], [8.436, 3.197, 0.507], [8.443, 7.304, 8.489], [1.201, 9.628, 5.686], [7.73, 10.073, 6.86]]}}, "run_times": ["melt and quench on the learned potential PET-MAD-S 1.6 (with VASP's single points, to correct its pressure), 6 runs (100 to 101 atoms): 7,507 to 10,916 s each on 4 vCPUs (AMD EPYC).", "r²SCAN+rVV10 relaxation in VASP, 6 runs (100 to 101 atoms): 635 to 1,963 s each on 16 vCPUs (AMD EPYC, Intel Xeon).", "r²SCAN response to a field in VASP, 4 runs (100 to 101 atoms): 1,142 to 4,725 s each on 16 vCPUs (AMD EPYC, Intel Xeon).", "r²SCAN response to a field in VASP (again, by damped steps, as the Born charges had missed their sum rule), 2 runs (100 to 101 atoms): 2,448 to 2,619 s each on 16 vCPUs (Intel Xeon).", "r²SCAN+rVV10 force constants in VASP, 3 runs (100 to 101 atoms): 620 to 1,057 s each on 16 vCPUs (AMD EPYC, Intel Xeon).", "r²SCAN+rVV10 elastic constants in VASP, 6 runs (100 to 101 atoms): 1,058 to 1,676 s each on 16 vCPUs (AMD EPYC, Intel Xeon).", "HSE06 levels in VASP, 4 runs (100 to 101 atoms): 283 to 393 s each on 16 vCPUs (AMD EPYC).", "r²SCAN optical spectrum in VASP, 4 runs (100 to 101 atoms): 708 to 1,043 s each on 16 vCPUs (AMD EPYC).", "r²SCAN response to a field in VASP (again, by damped steps, as the Born charges had missed their sum rule), with no result, 2 runs: 5,186 to 5,941 s each on 16 vCPUs (AMD EPYC)."]}